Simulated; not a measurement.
{"formula": "MnTeS4", "space_group": "P2/m", "property": "magnetic ground state among collinear orders", "method": {"name": "r²SCAN+rVV10", "program": "dft", "known_error": "On metals of V to Ni other than oxides and halides in our tests, it told rightly whether a magnet has a net moment or is an antiferromagnet in 82 of 96, made strong magnets' net moments 14% too large on average, and gave moments to 13 of 22 that have no magnetic order. Its competing phases and elements may have used any of our builds. Put on one zero, their energies agreed within 0.13 meV per atom in nine of ten, but about one magnetic run in fifty ended in another state."}, "notes": ["The moments are spins alone, and a site's is that within a sphere whose radius is about 0.4 of its atom's shortest bond.", "A label such as S1 counts that element's sites, in the structure's order.", "The values with spin–orbit coupling rest on a further run, with no atom moved and the spins started along c. All the others leave it out.", "Plain r²SCAN's moments in the antiferromagnetic metals that we tested were about right where the measured ones are large, but 1 to 2 μB too high where those are about 2 μB or less. Plain r²SCAN also gives moments, small or large, to many metals that have no magnetic order."], "caution": "Some of these results are doubtful; see the notes after them.", "structure": {"cell": {"a": 6.32, "b": 3.559, "c": 5.664, "beta": 91.52}, "sites": [["Mn", "1a", 0, 0, 0], ["Te", "1e", 0.5, 0.5, 0], ["S", "2m", 0.302, 0, 0.2543], ["S", "2n", 0.1349, 0.5, 0.7674]], "relaxed_in": "r²SCAN+rVV10", "starting_structure": "a calculated one from the Alexandria database"}, "values": {"magnetic_order": "antiferromagnetic", "kind_of_order_is_decided_in_this_method": true, "net_moment_μB_per_formula_unit": 0.0, "site_moments_μB": {"Mn": [2.92, -2.92], "S1": [0.05, -0.05], "S2": [0.1, -0.1]}, "with_spin_orbit": {"sizes_of_spin_moments_μB": {"Mn": 2.92}}, "without_it_on_the_same_k_points": {"sizes_of_spin_moments_μB": {"Mn": 2.92}}, "list_of_orders": [{"order": "the ground state's order (spins opposed in none of the Mn–Mn pairs at 3.57 Å, none at 5.69 Å and all at 6.26 Å)", "energy_meV_per_magnetic_atom": -15.9}, {"order": "spins opposed in none of the Mn–Mn pairs at 3.57 Å, all at 5.69 Å and all at 6.26 Å", "energy_meV_per_magnetic_atom": -5.4}, {"order": "parallel spins", "energy_meV_per_magnetic_atom": 0}, {"order": "spins opposed in all of the Mn–Mn pairs at 3.57 Å, all at 5.69 Å and none at 6.26 Å", "energy_meV_per_magnetic_atom": 8.9}]}, "ground_state": {"method": "r²SCAN+rVV10", "program": "dft", "energy_above_hull_meV_per_atom": 88}, "notes_on_the_results": {"notes": ["By their coarse meshes of k-points, the list's energies can be several meV off.", "Spins are parallel out to 5.66 Å, and opposed in all of the Mn–Mn pairs at 6.32 Å and in none at 6.69 Å. The spins form alternating (100) layers, 6.3 Å apart.", "This is the lowest state found from 13 collinear starts. The list's distances and energies, per Mn, are from rougher runs with fewer k-points, on the structure relaxed from parallel spins. With the two compared states relaxed and with the full k-points, this state lies 26 meV per Mn below parallel spins. The list leaves out further states, from +9.8 up.", "The ground state's bands, in r²SCAN+rVV10, touch or overlap only slightly, and that functional can close a real gap."]}}